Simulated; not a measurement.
{"material": "amorphous Si₄₂B₂₁Al₂₀P₁₇ oxide", "family": "silicate glasses and oxynitrides", "design": {"base": "Si", "second": "Al", "second_percent": 20, "third": "P", "third_percent": 17, "fourth": "B", "fourth_percent": 21, "nitrogen": 0}, "nominal_atomic_percent": {"Al": 6.94, "B": 7.29, "O": 65.28, "P": 5.9, "Si": 14.58}, "method": "One cell of this glass, which learned potentials quenched from the melt and DFT then relaxed. One cell's values scatter about the glass's. Springs kept the hot anions from pairing. So fast a quench leaves more disorder than a real glass has, and the composition may really crystallise or unmix. VASP then calculated the cells in r²SCAN+rVV10 at one k-point, without spin. A cell counts as relaxed if no force is over 0.15 eV/Å. A learned potential proposes how the ions follow a strain or a field, and directions in which it slides are pinned. That can leave one cell's modulus a fifth too high. The moduli are Voigt's averages, an upper bound. Neighbours are counted within 1.32 times the cation's usual distance to its three nearest anions, and their means are over the cations. The mean bond length averages each kind of bond's median. The formation energy is from the elements' crystals and molecules, whose runs had their own cutoff and k-meshes, with no correction. The electrons' responses are plain r²SCAN's. The spectrum is of independent electrons on a finer mesh, with the empty bands raised by HSE06's shift. Tauc's line is fitted where α is 30,000 to 200,000 per cm, and no gap is given where it ends well below the cells' lowest transitions. The index is at 633 nm, from ε∞ in a finite field, with that spectrum's dispersion.", "check_against_measurements": {"summary": "Against measurements on dense films and bulk glasses of oxides and oxynitrides, this method's mean error, and its root-mean-square error in a change, were: density 1% low and 5% (45 cases); Young's modulus 18% low and 21% (29 cases); index 1% high and 3% (34 cases); dielectric constant κ 3% low and 37% (76 cases); Tauc gap 13% low and 23% (31 cases, and 1 with no value). Over amorphous materials of all sorts, they were 1% high and 2% for 50 bond lengths, and 1% high and 13% for 53 coordination numbers. No formation energy or thermal conductivity was compared.", "properties": {"density": {"bar": "met", "least_change_taken_as_resolved": "12%"}, "Young's modulus": {"bar": "missed, with an error in a change of 21% (23% among films), against a bar of 11% and 64% for predicting no change", "least_change_taken_as_resolved": "26%"}, "refractive index": {"bar": "missed, with an error in a change of 4.1% among films, against a bar of 3.5% and 19% for predicting no change", "least_change_taken_as_resolved": "7%"}, "dielectric constant κ": {"bar": "missed, with an error in a change of 37% (45% among films), against a bar of 15% and 90% for predicting no change", "least_change_taken_as_resolved": "57%"}, "Tauc gap": {"bar": "missed, with an error in a change of 23%, against a bar of 9% and 39% for predicting no change", "least_change_taken_as_resolved": "26%"}, "mean bond length": {"bar": "missed, with an error in a change of 2.7% among films, against a bar of 2% and 22% for predicting no change", "least_change_taken_as_resolved": "4%"}, "mean coordination number": {"bar": "missed, with an error in a change of 13% (15% among films), against a bar of 10% and 69% for predicting no change", "least_change_taken_as_resolved": "17%"}}}, "atoms_in_the_cell": {"Al": 7, "B": 8, "O": 63, "P": 5, "Si": 14}, "density_g_per_cm3": 2.153, "youngs_modulus_gpa": 51.964, "mean_coordination": 3.765, "mean_bond_length_angstrom": 1.586, "formation_energy_ev_per_atom": -2.801, "static_dielectric_constant": 3.994, "refractive_index": 1.466, "tauc_gap_ev": 7.396, "bulk_modulus_gpa": 35.195, "shear_modulus_gpa": 20.721, "electronic_dielectric_constant": 2.128, "hse06_gap_between_levels_at_gamma_ev": 6.131, "failures": [], "structure_from_the_learned_potential": {"cubic_cell_side_angstrom": 11.174, "positions_angstrom": {"Al": [[3.824, 5.971, 10.788], [8.507, 0.616, 8.865], [7.343, 4.003, 6.121], [2.644, 3.084, 2.673], [10.306, 4.529, 5.19], [10.166, 4.516, 0.718], [7.151, 9.983, 1.312]], "B": [[7.522, 1.118, 3.626], [7.731, 7.756, 8.481], [2.864, 10.149, 1.521], [6.316, 2.11, 8.139], [1.83, 5.279, 1.368], [0.005, 6.79, 2.086], [0.279, 2.204, 3.883], [5.802, 4.046, 0.825]], "O": [[9.154, 3.896, 6.456], [2.191, 10.104, 6.72], [6.754, 5.635, 6.417], [7.474, 1.085, 4.982], [7.522, 6.731, 2.867], [1.825, 10.196, 2.396], [8.597, 9.306, 0.693], [2.144, 7.029, 7.095], [7.07, 2.904, 7.415], [0.233, 2.978, 7.415], [9.38, 10.651, 9.776], [2.452, 4.818, 2.443], [0.331, 5.557, 1.567], [6.391, 7.71, 5.026], [3.827, 7.523, 0.525], [5.97, 8.783, 0.628], [2.233, 5.522, 0.138], [9.949, 6.968, 2.682], [10.925, 0.931, 3.678], [11.131, 6.239, 8.382], [2.76, 10.472, 0.214], [7.727, 8.716, 9.407], [9.746, 1.393, 6.257], [7.927, 11.076, 7.362], [3.971, 6.261, 9.091], [10.382, 9.729, 2.811], [3.67, 10.999, 8.638], [8.864, 4.843, 1.909], [8.55, 6.676, 8.458], [6.381, 2.926, 0.29], [2.259, 2.478, 1.065], [8.445, 0.446, 2.866], [3.518, 8.696, 8.435], [10.103, 7.984, 10.091], [10.603, 3.235, 4.137], [2.557, 2.145, 8.431], [6.976, 9.394, 3.007], [9.326, 2.141, 8.735], [0.265, 9.769, 0.362], [4.657, 7.011, 6.635], [6.548, 0.269, 0.53], [0.84, 0.971, 10.594], [6.019, 4.221, 2.227], [4.483, 1.546, 10.352], [6.585, 1.88, 2.946], [1.017, 3.448, 9.983], [6.851, 1.417, 9.325], [5.11, 4.941, 0.154], [1.607, 2.352, 3.807], [0.309, 5.562, 5.857], [8.967, 5.436, 4.385], [9.269, 10.391, 5.03], [4.041, 9.597, 1.989], [1.466, 9.979, 9.157], [6.387, 3.705, 4.636], [5.138, 7.539, 2.671], [5.023, 1.923, 7.832], [1.993, 4.665, 7.822], [6.796, 7.927, 7.439], [0.846, 7.822, 2.017], [10.805, 2.941, 0.859], [9.749, 5.363, 10.467], [4.315, 2.83, 3.354]], "P": [[6.165, 7.012, 6.388], [4.744, 8.343, 1.375], [5.787, 3.166, 3.345], [2.644, 9.955, 8.088], [8.818, 5.925, 2.959]], "Si": [[6.55, 7.933, 3.416], [1.439, 3.296, 8.447], [9.855, 2.599, 7.316], [3.887, 1.397, 8.848], [3.539, 7.172, 7.874], [1.04, 5.86, 7.242], [0.972, 2.445, 0.106], [9.805, 10.99, 3.611], [9.919, 6.526, 9.392], [8.567, 0.325, 5.979], [0.484, 9.415, 1.923], [6.039, 1.482, 10.83], [1.299, 10.627, 10.641], [9.027, 9.192, 10.34]]}}, "structure_relaxed_by_dft": {"cubic_cell_side_angstrom": 11.22, "positions_angstrom": {"Al": [[3.843, 6.059, 10.884], [8.463, 0.568, 8.827], [7.374, 3.955, 6.094], [2.659, 3.115, 2.718], [10.351, 4.585, 5.284], [10.226, 4.527, 0.809], [7.25, 10.068, 1.405]], "B": [[7.533, 1.103, 3.555], [7.737, 7.67, 8.564], [2.91, 10.202, 1.537], [6.301, 2.188, 8.171], [1.839, 5.329, 1.419], [11.208, 6.845, 2.104], [0.246, 2.272, 3.855], [5.773, 4.024, 0.762]], "O": [[9.176, 3.886, 6.487], [2.144, 10.1, 6.655], [6.722, 5.553, 6.441], [7.623, 1.152, 4.905], [7.554, 6.722, 2.929], [1.824, 10.257, 2.358], [8.639, 9.348, 0.693], [2.131, 7.071, 7.248], [7.104, 2.759, 7.3], [0.187, 3.024, 7.541], [9.324, 10.637, 9.745], [2.43, 4.844, 2.503], [0.327, 5.602, 1.61], [6.407, 7.652, 5.089], [3.899, 7.588, 0.587], [6.033, 8.867, 0.736], [2.258, 5.593, 0.198], [9.978, 7.018, 2.71], [10.82, 1.069, 3.545], [11.18, 6.208, 8.524], [2.858, 10.531, 0.225], [7.704, 8.648, 9.477], [9.853, 1.402, 6.271], [7.986, 11.106, 7.275], [3.983, 6.414, 9.2], [10.434, 9.851, 2.669], [3.828, 11.177, 8.255], [8.938, 4.857, 2.011], [8.578, 6.604, 8.553], [6.282, 2.888, 0.188], [2.313, 2.531, 1.092], [8.383, 0.358, 2.752], [3.628, 8.839, 8.341], [10.099, 7.991, 10.151], [10.692, 3.343, 4.188], [2.464, 2.101, 8.58], [7.057, 9.388, 3.091], [9.297, 2.094, 8.747], [0.382, 9.757, 0.245], [4.659, 6.966, 6.691], [6.611, 0.246, 0.504], [0.87, 0.981, 10.737], [6.046, 4.167, 2.167], [4.452, 1.342, 10.38], [6.541, 1.833, 2.92], [0.984, 3.48, 10.103], [6.811, 1.377, 9.289], [5.107, 4.974, 0.14], [1.587, 2.331, 3.79], [0.317, 5.582, 5.991], [9.046, 5.516, 4.465], [9.362, 10.479, 4.941], [4.061, 9.636, 2.056], [1.687, 10.216, 9.14], [6.476, 3.706, 4.565], [5.171, 7.581, 2.737], [4.966, 2.323, 8.048], [2.007, 4.665, 7.939], [6.811, 7.82, 7.506], [0.827, 7.876, 2.004], [10.879, 2.953, 0.958], [9.772, 5.367, 10.61], [4.331, 2.875, 3.392]], "P": [[6.165, 6.943, 6.439], [4.803, 8.406, 1.447], [5.809, 3.159, 3.314], [2.747, 10.082, 7.97], [8.873, 5.963, 3.031]], "Si": [[6.591, 7.934, 3.486], [1.404, 3.314, 8.566], [9.875, 2.591, 7.36], [3.88, 1.452, 8.863], [3.566, 7.261, 7.936], [1.051, 5.875, 7.377], [0.993, 2.466, 0.178], [9.822, 11.069, 3.493], [9.942, 6.506, 9.502], [8.675, 0.35, 5.925], [0.506, 9.467, 1.834], [6.022, 1.403, 10.828], [1.418, 10.709, 10.662], [9.005, 9.194, 10.373]]}}, "run_times": ["melt and quench on the learned potential PET-MAD-S 1.6 (with VASP's single points, to correct its pressure), 6 runs (97 to 101 atoms): 5,599 to 6,544 s each on 4 vCPUs (AMD EPYC).", "r²SCAN+rVV10 relaxation in VASP, 6 runs (97 to 101 atoms): 221 to 1,245 s each on 16 vCPUs (AMD EPYC).", "r²SCAN response to a field in VASP, 4 runs (97 to 101 atoms): 844 to 1,898 s each on 16 vCPUs (AMD EPYC, Intel Xeon).", "r²SCAN+rVV10 force constants in VASP, 4 runs (97 to 101 atoms): 592 to 820 s each on 16 vCPUs (AMD EPYC, Intel Xeon).", "r²SCAN+rVV10 elastic constants in VASP, 6 runs (97 to 101 atoms): 474 to 1,150 s each on 16 vCPUs (AMD EPYC).", "HSE06 levels in VASP, 4 runs (97 to 101 atoms): 59 to 183 s each on 16 vCPUs (AMD EPYC).", "r²SCAN optical spectrum in VASP, 4 runs (97 to 101 atoms): 344 to 690 s each on 16 vCPUs (AMD EPYC).", "r²SCAN response to a field in VASP (again, by damped steps, as the Born charges had missed their sum rule), 3 runs (97 to 101 atoms): 1,078 to 2,713 s each on 16 vCPUs (AMD EPYC, Intel Xeon)."]}